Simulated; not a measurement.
{"material": "amorphous Hf₃₉Zr₃₆La₂₅ oxide", "nominal_atomic_percent": {"Hf": 13.57, "La": 8.7, "O": 65.22, "Zr": 12.52}, "how_its_cells_were_made": "The learned potential PET-MAD-S 1.6 cooled 6 melts of about 101 atoms (starting temperature 4400 to 4500 K) at 96 to 99 K/ps, with its pressure corrected to DFT's, to 45% of their starting temperature, and then to 300 K in a few ps. VASP, in r²SCAN+rVV10 without spin, then relaxed each glass's atoms and volume at 0 K. Springs kept the hot anions from pairing. So fast a quench leaves more disorder than a real glass has, and the composition may really crystallise or unmix.", "cells": 6, "density": {"method": "The volume that VASP's r²SCAN+rVV10 gave after the learned potential's quench.", "known_error": "It was 4% from the measured density (root mean square) in 45 oxide glasses and dense films.", "g_per_cm3": 7.23}, "thermal_conductivity": {"method": "Calculated by the harmonic theory of Allen and Feldman, in r²SCAN+rVV10 without spin, by our plane-wave PAW DFT code. That relaxed each cell's atoms again at its volume, to 0.003 eV/Å, and found its force constants by perturbation theory, at 500 eV and Γ. They were interpolated to 4×4×4 wavevectors, with the long-ranged forces of the Born charges. A mode's diffusivity sums its couplings to the others by the heat flux, and we gave that sum's delta function a Gaussian's standard deviation of 1 to 1.1 meV, which is four spacings of the lower half of the modes. The modes have Bose–Einstein statistics, and the structure is frozen at every temperature. Anharmonicity, the long free paths of sound waves, any electrons' heat and a film's interfaces are left out.", "known_error": "It usually reads low, and it failed its check on films. For about 55 bulk oxide glasses at room temperature, it gave a median 0.8 of the measured value, and 0.65 to 1.1 for eight in ten. About a quarter of those were measured as diffusivities, which we multiplied by our own heat capacities. For 19 oxide and nitride films the median was 0.8 too, but that range was 0.5 to 1.6, and it predicted the changes between one laboratory's films no better than assuming none. In–Zn and In–Ga–Zn oxides read 0.45 to 0.75, and no oxide of Hf or Zr could be checked. Other temperatures are nearly unchecked, and the cold values can be much lower still, as Si₃N₄'s was at 100 K.", "numerical_tests": "In tests on three to fourteen oxide cells each, other k-points, a higher cutoff or HSE06 moved the value at 300 K by under 2%. Twice the atoms moved Al₂O₃'s by 2%, and SiO₂'s by −1 ± 8%. VASP's force constants, with our own sum, agreed within 3% in two cells.", "at_300_k_w_per_m_k": 0.846, "its_standard_error_over_the_cells": 0.01, "by_cell_at_300_k_w_per_m_k": {"1": 0.841, "2": 0.873, "3": 0.849, "4": 0.832, "5": 0.876, "6": 0.805}, "thermal_diffusivity_at_300_k_mm2_per_s": 0.349, "by_temperature_w_per_m_k": {"100 K": 0.425, "150 K": 0.588, "200 K": 0.706, "250 K": 0.789, "300 K": 0.846, "400 K": 0.916, "500 K": 0.953, "600 K": 0.976}}, "minimum_thermal_conductivity": {"method": "Cahill and Pohl's formula, for comparison, with the speeds of sound from Voigt's averages of VASP's r²SCAN+rVV10 elastic constants. For those a learned potential proposed how the ions follow a strain.", "known_error": "For about 75 oxides and nitrides, the value at 300 K was a median 1.0 times the measured one, and 0.7 to 1.6 for eight in ten. Such cells' Young's moduli average about a fifth under the measured ones, so the speeds are probably a tenth low.", "longitudinal_and_transverse_speeds_km_per_s": [5.06, 2.57], "at_300_k_w_per_m_k": 0.9, "at_high_temperature_w_per_m_k": 1.0}, "thermodynamics": {"method": "Our harmonic sums over the same r²SCAN+rVV10 modes of our DFT code, at constant volume.", "known_error": "They weren't checked against measurements. They leave out anharmonicity, expansion, the glass transition and the configurational entropy.", "heat_capacity_j_per_g_k": {"100 K": 0.144, "150 K": 0.214, "200 K": 0.268, "250 K": 0.307, "300 K": 0.335, "400 K": 0.369, "500 K": 0.389, "600 K": 0.4}, "vibrational_entropy_at_300_k_j_per_k_and_mole_of_atoms": 21.1, "zero_point_energy_mev_per_atom": 63.5}, "vibrations": {"method": "Our sums over the same harmonic r²SCAN+rVV10 modes and Allen–Feldman diffusivities of our DFT code, with the cells pooled. A participation ratio is 1 where all atoms share a mode's energy equally.", "known_error": "They weren't checked against measurements. In four cells of various glasses, VASP's wavenumbers agreed within about 5 cm⁻¹ (root mean square). So small a cell describes the lowest band poorly, and overstates a localised mode's participation ratio.", "columns": ["per cent of the modes", "their mean diffusivity in mm²/s", "per cent of the conductivity at 300 K", "their mean participation ratio at Γ", "per cent of the infrared intensity at Γ, by the Born charges of every cell"], "by_wavenumber_per_cm": {"0 to 50": [1.8, 0.861, 5.7, 0.17, 0.2], "50 to 100": [8.3, 0.494, 14.8, 0.24, 1.1], "100 to 150": [10.6, 0.411, 15.5, 0.27, 2.6], "150 to 200": [9.2, 0.353, 11.2, 0.35, 5.1], "200 to 250": [8.9, 0.294, 8.7, 0.38, 8.8], "250 to 300": [8.4, 0.288, 7.7, 0.38, 11.7], "300 to 350": [7.8, 0.31, 7.3, 0.38, 17.9], "350 to 400": [7.4, 0.33, 6.9, 0.37, 16.8], "400 to 450": [7.4, 0.324, 6.3, 0.35, 10.5], "450 to 500": [7.2, 0.296, 5.1, 0.32, 8.1], "500 to 550": [6.2, 0.286, 3.9, 0.3, 6.3], "550 to 600": [5.3, 0.277, 3.0, 0.28, 4.8], "600 to 650": [3.3, 0.251, 1.5, 0.26, 2.1], "650 to 700": [3.2, 0.242, 1.3, 0.23, 1.6], "700 to 750": [3.2, 0.202, 0.9, 0.18, 1.2], "750 to 800": [1.6, 0.087, 0.2, 0.12, 0.7], "800 to 850": [0.4, 0.048, 0.0, 0.05, 0.4], "850 to 900": [0.1, 0.003, 0.0, 0.03, 0.0]}}, "dielectric_response": {"method": "Perturbation theory in r²SCAN+rVV10 by our DFT code, on a shifted 2×2×2 mesh, with the ions' part from the harmonic modes at Γ. One soft mode can dominate that part in a cell, so these are medians over every cell.", "known_error": "These weren't themselves checked against measurements. In 356 oxide cells both constants were a median 2% above those of a method in VASP, whose static constant erred by about 25% against measured oxides. That one was 1.6 to 1.8 times too high for five of nine films with much La or Zr, and only 0.4 to 0.6 of the four highest measured constants, those of Nb₂O₅, SrTa₂O₆, LaLuO₃ and a bismuth borate.", "electronic_dielectric_constant": 4.48, "static_dielectric_constant": 23.9, "mean_born_charges_e": {"Hf": 4.98, "La": 4.26, "O": -2.57, "Zr": 5.02}}, "run_times": ["r²SCAN+rVV10 relaxation, perturbation theory with a field and Allen–Feldman sums in our DFT code, 6 runs (98 to 103 atoms): 727 to 877 s each on 16 vCPUs (AMD EPYC)."]}